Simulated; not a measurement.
{"formula": "Cs6MgCl8", "space_group": "Fm-3m", "property": "refractive index and optical absorption", "method": {"name": "r²SCAN+rVV10 by independent particles, moved to HSE06's gap, without excitons, local fields, phonons or spin–orbit coupling", "program": "dft", "known_error": "In our tests on 54 crystals with direct gaps over 1.2 eV, it missed the refractive index measured below the gap by 3% on average, while Abbe numbers were about a quarter too high, and absorption near the edge was often only half the measured."}, "notes": ["The onsets rest on HSE06's gap, which is too narrow in such halides, and leave out excitons, which lower a real edge and so take back part of that error. In our tests on five, that gap lay from 1.5 eV under the measured edge of absorption to 0.3 above it.", "The remaining notes are on the crystal's structure and ground state.", "The gap of a halide in r²SCAN+rVV10 is typically 25 to 35% too narrow, by our tests."], "values": {"refractive_index_at_long_wavelengths": 1.55, "electronic_permittivity": 2.41, "refractive_index_at_589_nm": 1.57, "abbe_number": 49, "onset_of_direct_absorption_at_1_per_μm_eV": 5.58, "onset_above_band_gap_eV": 0.12, "onset_of_direct_absorption_at_10_per_μm_eV": 7.23, "direct_absorption_at_589_nm_per_μm": 0, "efficiency_of_an_ideal_solar_cell_0.5_μm_thick_by_direct_absorption_percent": 0.0}, "structure": {"cell": {"a": 13.493}, "sites": [["Cs", "24d", 0, 0.25, 0.25], ["Mg", "4a", 0, 0, 0], ["Cl", "8c", 0.25, 0.25, 0.25], ["Cl", "24e", 0.1908, 0, 0]], "relaxed_in": "r²SCAN+rVV10", "starting_structure": "a calculated one, made by putting other elements into a structure from the Materials Project or the Crystallography Open Database and relaxing it with the learned potential PET-OMat"}, "ground_state": {"method": "r²SCAN+rVV10", "program": "dft", "energy_above_hull_meV_per_atom": 76, "magnetic_order": "none"}, "notes_on_the_results": {"notes": ["Every transition is moved up by 0.78 eV, which makes the least direct gap 5.54 eV, as in HSE06. The band gap in HSE06 is 5.45 eV, and without phonons nothing is absorbed between the two.", "The transition across r²SCAN+rVV10's least direct gap, at Γ, is allowed: its Kane energy 2|p|²/m is 1.67 eV, as a mean over polarisations. That is summed over the 3 transitions within about 0.03 eV of the lowest.", "Up to 13 eV, the mean ε₂, smoothed by 0.1 eV, has peaks of 3.2 at 9.2 eV, 2.7 at 10.4 eV and 2.9 at 12.2 eV."]}, "run_times": {"this_property": ["HSE06 single point with band energies (15 atoms, 2×2×2 k-mesh, bands at 1 k-point): 15 s on 16 vCPUs (Intel Xeon).", "r²SCAN+rVV10 single point with independent-particle optics (15 atoms, 3×3×3 k-mesh, 162 bands, k·p interpolation between the k-points): 61 s on 4 vCPUs (Intel Xeon).", "r²SCAN+rVV10 single point with independent-particle optics (15 atoms, 3×3×3 k-mesh, 1 k-point for the optics, 54 empty bands): 52 s on 4 vCPUs (Intel Xeon).", "Together these used 12 vCPU-minutes."]}}